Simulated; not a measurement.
{"series": "Interstitial Be at the dislocations of GaAs", "what_changes": "the dislocation", "about": "These values are gathered from the members' own records, and the series may have further members that aren't given here. A pair of members is compared in the methods that have both. The methods disagree on it if two put it in opposite orders, each by more than any stated margin, and it's otherwise too close to tell if one is within that margin. Signs are counted likewise. A percentage is null where the mean size is within the margin. Agreement between methods doesn't show that they're right.", "quantities": [{"quantity": "the binding energy at the best place found, with the Fermi level at mid-gap unless a note says otherwise, in eV (positive for attraction)", "methods_and_checks": ["Plane-wave PAW DFT, on periodic arrays of dislocations 1 to 4 nm apart. r²SCAN relaxed the structures, and the other methods are single points. This kind of calculation missed its small check against measurements. In Si, r²SCAN binds neutral O 44% and neutral B 90% more strongly than measured, and neutral Au 53% more weakly, though measurements average over sites. A weaker check of sites, mostly against images of nitride alloys, passed with 9 of 10: in eight cases in GaN, AlN and diamond (four from one experiment) r²SCAN puts the solute on the observed side of the core, as its size alone would, and in GaN it picks the dislocation that gathers more Al, but not the one that gathers more Mg. Binding energies in other hosts, and the charge levels, are unchecked."], "members": [{"member": "30° Shockley partial (As core)", "note": "Its charge is 0 at the core and +2 in the perfect crystal.", "r²SCAN": 1.97, "HSE06": 1.88, "dielectric-dependent r²SCAN hybrid": 2.05}, {"member": "30° Shockley partial (Ga core)", "note": "Its charge is +2 at the core and +2 in the perfect crystal. Its record lists doubts.", "r²SCAN": 1.41, "HSE06": 1.43, "dielectric-dependent r²SCAN hybrid": 1.42}, {"member": "90° Shockley partial (As core; double period)", "note": "Its charge is −2 at the core and +2 in the perfect crystal. Its record lists doubts.", "r²SCAN": 2.37, "HSE06": 2.23, "dielectric-dependent r²SCAN hybrid": 2.48}, {"member": "90° Shockley partial (Ga core; double period)", "note": "Its charge is +2 at the core and +2 in the perfect crystal. Its record lists doubts."}, {"member": "Frank partial of vacancy type (As core)", "note": "Its Fermi level is 58% of the way up the gap. Its record lists doubts.", "r²SCAN": 2.52, "HSE06": 2.49, "dielectric-dependent r²SCAN hybrid": 2.66}, {"member": "Frank partial of vacancy type (Ga core)", "note": "Its charge is 0 at the core and +2 in the perfect crystal.", "r²SCAN": 1.12, "HSE06": 1.04, "dielectric-dependent r²SCAN hybrid": 1.15}, {"member": "Lomer edge dislocation (As core)", "note": "Its charge is 0 at the core and +2 in the perfect crystal. Its Fermi level is 47% of the way up the gap. In r²SCAN the clean cell would itself take up charge at that Fermi level, so the neutral line isn't the true reference there. Its record lists other doubts.", "r²SCAN": 0.89, "HSE06": 0.85, "dielectric-dependent r²SCAN hybrid": 0.9}, {"member": "Lomer edge dislocation (Ga core)", "note": "Its charge is 0 at the core and +2 in the perfect crystal. Its Fermi level is 47% of the way up the gap. In r²SCAN the clean cell would itself take up charge at that Fermi level, so the neutral line isn't the true reference there. Its record lists other doubts.", "r²SCAN": 1.49, "HSE06": 1.48, "dielectric-dependent r²SCAN hybrid": 1.48}, {"member": "perfect screw dislocation (glide set)", "note": "Its charge is 0 at the core and +2 in the perfect crystal.", "r²SCAN": 2.08, "HSE06": 2.03, "dielectric-dependent r²SCAN hybrid": 2.18}, {"member": "perfect 60° dislocation (As core)", "note": "Its charge is 0 at the core and +2 in the perfect crystal.", "r²SCAN": 2.01, "HSE06": 1.93, "dielectric-dependent r²SCAN hybrid": 2.09}, {"member": "perfect 60° dislocation (Ga core)", "note": "Its charge is 0 at the core and +2 in the perfect crystal.", "r²SCAN": 1.36, "HSE06": 1.27, "dielectric-dependent r²SCAN hybrid": 1.36}]}]}